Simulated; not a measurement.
{"film": "HfSi", "face": "HfSi(210)", "precursor": "HfCpCl3", "co_reactants": ["SiHCl3", "H2"], "abbreviations": {"CpH": "cyclopentadiene, C5H6", "Cp": "cyclopentadienyl, C5H5"}, "about": "A calculated cycle of thermal atomic layer deposition (ALD), in growth on one face of the film itself, so it says nothing of nucleation on another material. Its values are calculated, and use a measurement only where they say so. The precursor and the process may never have been tried, and volatility wasn't calculated. * marks an adsorbed species, (g) a gas and (s) a solid. Formulas show which atoms are joined, and no multiple bonds.", "caveat": "In rev-vdW-DF2's tests of this slab with Cl, CO and an adatom, a finer k-mesh than the energies' moved an energy of adsorption by up to 0.004 eV (0.2%), a wider cell (where the site was the same) by 0.009 eV (0.5%), and more held layers by 0.07 eV (4.1%), where the percentages are of those energies' mean size.", "series": ["Thermal ALD on HfSi(210) with SiHCl3 and then H2, in which the metal's precursor changes", "Thermal ALD on HfSi(210) from HfCpCl3, in which the co-reactant changes", "Thermal ALD from HfCpCl3 and SiHCl3 and then H2, in which the film or its face changes"], "conditions": "HfCpCl3 at 10 Pa for 2 s, then SiHCl3 at 100 Pa for 10 s, then H2 at 100 Pa for 10 s, each followed by 5 s in vacuum.", "method": {"slab": "The slab was cut from the crystal at rev-vdW-DF2's lattice (a = 6.878, b = 3.778, c = 5.234 Å), and is 6.0 Å thick, with its lowest 42% of atoms held and Si outermost. In rev-vdW-DF2 it had the lowest surface energy of 39 endings of 9 low-index faces that aren't polar, each in its smallest cell, at chemical potentials midway between those of the film's equilibria with its two neighbouring solids.", "dft": "Plane-wave PAW DFT in our DFT code. Each adsorbed fragment and each step was calculated alone on a slab about 11 to 14 Å wide. Learned potentials proposed poses and paths, and rev-vdW-DF2 gave the structures and the adsorbates' harmonic vibrations. r²SCAN+rVV10, optB88-vdW and RPBE are single points on those. optB88-vdW is close kin to rev-vdW-DF2, so their agreement shows little. RPBE has no dispersion, and can leave a molecule unbound on those structures, which acts as a false barrier to its landing, so its kinetics means little for bulky precursors.", "network": "The steps were listed by rule: the loss of each ligand, the scissions of small fragments, chosen transfers of H and of ligands, and the ways to volatile products. A step outside that list may be faster. A metal complex or silane that any of our cycles doses is taken only in the pose in which it lands, even where a step makes it on the face. Some have a form that is lower by 0.2 to about 2 eV, so such a step can be far too slow. A larger ligand breaks down only by the one or two routes that a rough search with the learned potential PET-MAD found easiest, and takes H in one order. That choice matters: for one Ru precursor, adding other cycles' carbon fragments cut the growth 7 to 600 times, and the precursor's own deposition thousands of times.", "rates": "Harmonic transition-state theory, on the adsorbates' own modes less a saddle's lowest, with those under 50 cm⁻¹ raised to that, and ideal gases with their full entropy. There's no tunnelling, and equivalent paths count once. Diffusion and a molecule's landing in its adsorbed state are assumed to have no barrier. An atom joins or leaves a solid, with no barrier, as a bare adatom. On a flat face a lone one usually lies well above the solid, so the last ligand may leave more easily at a real step or island. A metal atom can also do so with one of the face's O, as at a kink, and in a further run with one halogen. Either can give etching, which may or may not be real. Where DFT's layers of a compound film's own elements, or of Al or Zn, gather into islands, atoms also pass straight between those and the solids, which can speed etching as well as growth, though a step's values are a lone adatom's. Other atoms first have to leave theirs.", "simulation": "Our own mean-field rate equations, with 15 sites a nm² and nothing fitted to measurements, ran from the clean face for up to 100 cycles. Residues can go on building up for thousands, so even a growth that isn't marked as still changing may later fall, or stop. By-products never return, one with a metal, Si or B but no C or H leaves no faster than its vapour pressure in that functional allows (where it isn't also a reactant, and the calculated solids and 100 Pa of O2 can make it up; RPBE's is often many powers of ten above the others', and can give false etching), and the face keeps its structure. In a cycle, residues stay on top and block the face, and a solid that their chemical potentials favour is only noted. The precursor was also run by itself, on the steps that all its cycles on this face share, and once more with its metal's carbides, nitrides, oxides and phosphides free to grow and one atomic layer of the film within reach. Any carbon of its own can also become graphite, with no barrier, in a third such run, and in no other. In those three its own O, and its N except on a nitride, are crowded as its other fragments are. No other solid has a surface of its own, so the model can miss the growth of an oxide that ends a real window. The cycles ended sooner only where they repeated exactly, or were very slow to integrate. Any others are marked as still changing if their deposit varied by over 5% plus 0.005 atoms a nm² in the last 30, unless they swing. A swing's mean can depend on the time steps. The metal and each calculated compound of the film's two elements can grow, with no barrier to nucleation or to mixing, though a bare metal atom reaches a compound only through its pure solid, and one atomic layer of the earlier film can react in each cycle, or in the whole of a reactant's run by itself. Many windows rest on that depth. Si or B that nothing takes up stays adsorbed, so its dose limits itself by assumption. Bare foreign adatoms that are under 1e-20 a site name no solid, unless the face also holds islands of them, or bare carbon chains.", "crowding": "A fragment's binding weakens as in DFT's layers of it, or of one with the same two or more atoms other than H, and steeply beyond the densest, which a small cell can make too sharp for a large ligand. Any other, and NH3, is raised by the layer's spreading pressure times its van der Waals footprint, and if it's volatile by at most its binding. Any attraction in DFT's layers is left out, unless single atoms gather into islands. A gas with a calculated vapour pressure counts as volatile above 1e-4 Pa, a sharp switch that can itself start or stop the growth. Only this cycle's own layers lend their curves, so another cycle on this face may crowd the same fragment differently. A molecule that may lie on top of the layer takes almost no room, so one that evaporates slowly can pile up past a layer. A metal complex's saddle is raised as its reactants are, and any other by the mean of its two sides. There are no hydrogen bonds between unlike species, so NH3 and H2O are hindered too much. In 5678 of our rev-vdW-DF2 calculations of a fragment or a saddle in a layer of another, made after this rule was chosen, the mean rise was 0.52 eV, and 0.80 eV by this rule, whose mean error was 0.50 eV (77% of the rises' mean size). 40% of those layers were of O, CO, Cl or F, and 75% on pure metals. A full layer can jam, since a step's products need their whole size in it, which can give a false lack of growth. Growth can be very sensitive to those sizes: making one residue 7% smaller cut one cycle's a hundredfold, and giving fragments that differ only in H their own sizes, in place of one, moved some onsets by over 200 K, in several functionals alike. The model also assumes that H crowds only H, that bare metal atoms crowd only each other, that a co-reactant's own O, N, halogen, Si, B, Al or Zn species crowd only each other (but for O beside a halide or oxide precursor), and that all the rest crowd each other. In DFT's layers those groups do crowd each other. The assumption stands in for a real layer's defects and for reactions on top of it, so the groups' amounts can add up to more than a real face holds. One further run has a single group. Where a layer was calculated in two cells, and its lone fragment binds more strongly in the wider one than in the narrower, that gain is left out, as is any smaller repulsion."}, "checks_against_measurements": ["This model missed our pass mark against published processes (70% of each outcome right, and temperatures within 50 K, better than guessing their median and 75% in order). So did an earlier version, whose cases guided its changes. It ran at its own doses, on flat faces, and is fitted to no case, but wasn't built blind to any. Growth counted, self-limited or not, at any temperature that the paper tried, unless one foreign solid stayed favoured. The figures are rev-vdW-DF2's. Its new cases are too few for a pass. Of 6 processes that grew the metal, it grew it in 3, but all of those are just old cases with one more dose. In 6 that grew an oxide or a nitride, it grew no metal, but nothing else either. For 7 precursors, its temperatures of decomposition were a mean 219 K from the published ones (42% of the absolute temperature; +162 K with its sign), or 120 K (23%; +40 K) if their carbon can become graphite, against 85 K for guessing their median. Many of the published ones are only upper bounds, and one is disputed. On the old cases, which are no test of the changes, it grew the metal in 19 of the 24 that did (RPBE in 4, and rev-vdW-DF2 in 2 if every adsorbate crowds every other), and wrongly in 3 of the 11 that didn't. It was off by 78 K (16%; +58 K) in 18 lowest reported temperatures of growth, against 47 K for guessing, and by 267 K (50%; +255 K) in 8 of decomposition, or 126 K (24%; +37 K) with graphite, against 86 K. Temperatures outside 50 to 650 °C count as those ends, and without graphite 9 of the 15 precursors didn't decompose below 650 °C. Most of the processes that grew the metal burn the ligands of Ru, Rh or Ir, and none confirms the model's growth from a chloride, or of a silicide or an aluminide.", "The model also missed our pass mark on published processes for Co, Cu, Ni, Pt, W and four nitrides, with no silicide or aluminide among them. They were listed beforehand, but the model was then changed after runs on closely related cycles, and a few weren't calculated. In rev-vdW-DF2 it grew the metal in 13 of 15 that did (7 if every adsorbate crowds every other, and 4 in RPBE), though two of those were only a Cu precursor's own decomposition. The count stayed at 13 until more of nitrogen's steps were added, which made it 14, but that came after these results had been seen, so the gain is no test. It grew the metal in just 2 of 12 more that had been set aside as poorer tests. It grew a conducting nitride in 2 of 10 that did, and only from 450 °C. Of 28 that gave an oxide, another nitride or nothing, it wrongly grew the conductor in 11 (4 with that crowding), and nothing in 14. With O₂ or O₃ as the only co-reactant, all 12 processes of Co, Cu, Ni and W really gave oxides, but it gave the metal in 7. It was off by a mean 122 K (23% of the absolute temperature; +89 K with its sign) in 11 lowest reported temperatures of growth, most of all on the nitrides, against 79 K for guessing their median. In 11 temperatures of decomposition, many only bounds and none on Cu or Ni, it was off by 264 K (51%; +264 K), or 135 K (26%; +84 K) with graphite, against 66 K. Those figures count as 650 °C the 2 that didn't grow below that, and the 7 that didn't decompose (1 with graphite).", "Against the tabulated enthalpies of 26 whole reactions of 12 precursors (halides, carbonyls and RuO₄), for each molecule of precursor, the mean absolute error was 1.57 eV (47% of the mean size) in rev-vdW-DF2, 1.59 (47%) in r²SCAN+rVV10, 1.94 (57%) in optB88-vdW and 1.76 (52%) in RPBE. Every one was too far uphill in every method, so the methods' spread doesn't show this error. VASP repeated three of them in all but RPBE, and was a further 0.05 to 0.36 eV uphill (2% to 13% of the error). In rev-vdW-DF2, 93 differences between them of over 0.3 eV (5.1 on average) were 15% off, and 95% had the right sign. So rev-vdW-DF2 missed our pass mark (0.5 eV and 15%). For 3 that burn two precursors' ligands, the mean absolute error was 5.53 eV (8.9% of the mean size) in rev-vdW-DF2, 4.46 (7.1%) in r²SCAN+rVV10, 5.67 (9.1%) in optB88-vdW and 4.88 (7.8%) in RPBE. So rev-vdW-DF2 missed our pass mark (the same).", "Against 15 barriers of small molecules on Ru, Rh, Ir and NiAl, derived from measurements (three are those of functionals that match molecular beams, one of them RPBE), the mean absolute error was 0.41 eV (46% of the mean size) in rev-vdW-DF2, 0.50 (55%) in r²SCAN+rVV10, 0.35 (39%) in optB88-vdW and 0.16 (18%) in RPBE. On average rev-vdW-DF2 put the 7 from the gas 0.56 eV (77%) too low, the 5 splittings on the surface 0.29 eV (31%) too low and the 3 recombinations 0.28 eV (22%) too high. In rev-vdW-DF2, 29 differences between them of over 0.2 eV (0.87 on average) were 58% off, and 86% had the right sign. So rev-vdW-DF2 missed our pass mark (0.2 eV and 25%, with differences under 50% off and 85% right in sign). RPBE met it. Trends between faces are barely tested. No measured case had a halogen, a precursor or a large ligand, or was on Mo or a silicide.", "Against 9 binding energies of H, O and small molecules on Ru, Rh and Ir, derived from measurements, the mean absolute error was 0.33 eV (29% of the mean size) in rev-vdW-DF2, 0.49 (43%) in r²SCAN+rVV10, 0.33 (29%) in optB88-vdW and 0.29 (25%) in RPBE. In rev-vdW-DF2, all of them were too strong. RPBE's error is mostly that of NH₃ and two alkanes, which it binds too weakly or not at all. In rev-vdW-DF2, 7 differences between them of over 0.2 eV (0.61 on average) were 25% off, and 100% had the right sign. So rev-vdW-DF2 missed our pass mark (0.2 eV and 25%, with differences under 50% off and 85% right in sign). Trends between faces are barely tested. No measured case had a halogen, a precursor or a large ligand, or was on Mo or a compound."], "this_network": {"fragments": 77, "steps": {"with a saddle": 104, "with no saddle on their lowest proposed path": 2, "with an estimated top": 2, "dropped, since a fragment of theirs falls apart by itself": 2, "left out for want of a value": 1}, "layers": 14, "left_out": ["SiCl* + H* → HCl* + Si*"]}, "how_steps_are_given": "Each functional's list is the reaction energy and the barrier (electronic, in eV), and log10 of the rate constant per second at 200, 300 and 400 °C. All are for the bare face, and count from reactants that lie apart, so crowding changes them. A rate is the constant times each reactant's coverage, and a landing's is for one site at its dose's pressure. The bonds and the prefactor are rev-vdW-DF2's, and the prefactor goes with the electronic barrier at 300 °C. The lists of fastest steps rank only scissions, chosen transfers and desorption, and not additions or most other reverse steps, which may be faster.", "cycle": {"simulation": "rev-vdW-DF2's at 400 °C", "outcome": "no growth of HfSi, with solid HfC favoured", "route": "A closed route for one unit of film, which doesn't run at any useful rate. It's pieced together from the commonest steps in any of that simulation's cycles, with a preference for taking up a co-reactant and for ordinary by-products.", "net": {"reaction": "HfCpCl3(g) + SiHCl3(g) + 5 H2(g) → HfSi(s) + 5/2 C2H4(g) + 6 HCl(g)", "electronic energy, and free energy at 200, 300 and 400 °C with each gas at 1 bar, in eV": {"rev-vdW-DF2": [6.05, 5.0, 4.71, 4.44], "r²SCAN+rVV10": [6.33, 5.28, 5.0, 4.73], "optB88-vdW": [6.46, 5.42, 5.13, 4.86], "RPBE": [5.38, 4.33, 4.05, 3.78]}, "agreement": "The functionals agree on the sign at 300 °C, where they differ by up to 1.08 eV, or 23% of its mean size."}, "doses": [{"dose": "HfCpCl3", "sum": "HfCpCl3(g) + Si* → HfSi(s) + 2/3 CHCHCHC* + 3 HCl(g) + 7/6 C2*", "steps": [{"step": "HfCpCl3(g) → HfCpCl3*", "rev-vdW-DF2": [-2.38, 0.0, 3.6, 3.6, 3.6], "r²SCAN+rVV10": [-2.48, 0.0, 3.6, 3.6, 3.6], "optB88-vdW": [-2.4, 0.0, 3.6, 3.6, 3.6], "RPBE": [-0.47, 0.0, 1.7, 1.1, 0.7]}, {"step": "HfCpCl3* → HfCpCl2* + Cl*", "rev-vdW-DF2": [-0.31, 0.38, 8.9, 9.5, 10.0], "r²SCAN+rVV10": [-0.36, 0.45, 8.1, 8.9, 9.5], "optB88-vdW": [-0.34, 0.41, 8.5, 9.2, 9.7], "RPBE": [-0.62, 0.53, 7.2, 8.2, 8.8], "bonds_at_the_saddle": "Hf–Cl 3.20 Å", "log10_prefactor": 12.8}, {"step": "HfCpCl2* → HfCpCl* + Cl*", "rev-vdW-DF2": [0.42, 0.61, 6.3, 7.4, 8.2], "r²SCAN+rVV10": [0.49, 0.71, 5.2, 6.5, 7.4], "optB88-vdW": [0.45, 0.66, 5.8, 7.0, 7.8], "RPBE": [0.38, 0.76, 4.7, 6.0, 7.0], "bonds_at_the_saddle": "Hf–Cl 3.57 Å", "log10_prefactor": 12.7}, {"step": "HfCpCl* → Hf(Cp)* + Cl*", "rev-vdW-DF2": [0.94, 1.25, 0.0, 2.3, 4.0], "r²SCAN+rVV10": [1.08, 1.39, -1.5, 1.1, 2.9], "optB88-vdW": [0.91, 1.23, 0.3, 2.5, 4.2], "RPBE": [0.8, 1.1, 1.5, 3.6, 5.1], "bonds_at_the_saddle": "Hf–Cl 3.47 Å", "log10_prefactor": 13.3}, {"step": "Hf(Cp)* → Hf* + (Cp)*", "rev-vdW-DF2": [1.49, 2.06, -8.5, -4.7, -2.0], "r²SCAN+rVV10": [1.83, 2.36, -11.7, -7.4, -4.3], "optB88-vdW": [1.45, 1.99, -7.7, -4.1, -1.5], "RPBE": [1.68, 2.19, -9.9, -5.8, -3.0], "bonds_at_the_saddle": "Hf–C 3.37 Å", "log10_prefactor": 13.4}, {"step": "Hf* → Hf(s)", "reaction_energy_eV": {"rev-vdW-DF2": -1.46, "r²SCAN+rVV10": -1.71, "optB88-vdW": -1.49, "RPBE": -1.51}}, {"step": "Hf(s) + Si* → HfSi(s)", "reaction_energy_eV": {"rev-vdW-DF2": -1.74, "r²SCAN+rVV10": -1.95, "optB88-vdW": -1.7, "RPBE": -1.73}}, {"step": "HfCpCl3* → Hf(cyclo[CCHCHCHCH])Cl3* + H*", "rev-vdW-DF2": [0.04, 0.96, 4.8, 6.3, 7.3], "r²SCAN+rVV10": [0.12, 0.91, 5.2, 6.6, 7.6], "optB88-vdW": [0.15, 0.95, 4.8, 6.3, 7.3], "RPBE": [0.54, 0.89, 5.5, 6.8, 7.8], "bonds_at_the_saddle": "C–H 1.59 Å", "log10_prefactor": 14.7}, {"step": "Hf(cyclo[CCHCHCHCH])Cl3* → HfCl3* + cyclo[CCHCHCHCH]*", "rev-vdW-DF2": [-0.07, 0.32, 9.3, 9.9, 10.3], "r²SCAN+rVV10": [-0.15, 0.34, 9.1, 9.7, 10.2], "optB88-vdW": [-0.08, 0.28, 9.7, 10.2, 10.6], "RPBE": [-0.49, 0.08, 11.8, 12.0, 12.1], "bonds_at_the_saddle": "Hf–C 3.92 Å", "log10_prefactor": 12.7}, {"step": "HfCl3* + (Cp)* → HfCpCl3*", "note": "Its top is the highest of several saddles.", "rev-vdW-DF2": [0.05, 0.8, 4.3, 5.7, 6.7], "r²SCAN+rVV10": [0.01, 0.84, 3.8, 5.3, 6.4], "optB88-vdW": [0.06, 0.77, 4.6, 6.0, 6.9], "RPBE": [0.31, 1.13, 0.8, 2.8, 4.2], "bonds_at_the_saddle": "Hf–C 3.24 Å", "log10_prefactor": 12.7}, {"step": "cyclo[CCHCHCHCH]* → CHCHCHCHC*", "rev-vdW-DF2": [0.33, 1.84, -5.3, -2.0, 0.4], "r²SCAN+rVV10": [0.29, 1.92, -6.0, -2.6, -0.2], "optB88-vdW": [0.33, 1.85, -5.3, -2.0, 0.3], "RPBE": [0.52, 1.93, -6.1, -2.7, -0.3], "bonds_at_the_saddle": "C–C 2.06 Å", "log10_prefactor": 14.2}, {"step": "CHCHCHCHC* → CHCHCHC* + CH*", "rev-vdW-DF2": [0.11, 1.11, 1.9, 3.9, 5.2], "r²SCAN+rVV10": [0.07, 1.13, 1.7, 3.7, 5.1], "optB88-vdW": [0.1, 1.11, 1.8, 3.8, 5.2], "RPBE": [0.13, 1.18, 1.1, 3.2, 4.7], "bonds_at_the_saddle": "C–C 2.24 Å", "log10_prefactor": 13.6}, {"step": "CHCHCHC* → CHCHC* + CH*", "times": "1/3", "rev-vdW-DF2": [0.25, 1.31, -0.2, 2.1, 3.7], "r²SCAN+rVV10": [0.22, 1.42, -1.5, 1.1, 2.9], "optB88-vdW": [0.21, 1.28, 0.1, 2.4, 4.0], "RPBE": [0.33, 1.44, -1.6, 0.9, 2.8], "bonds_at_the_saddle": "C–C 2.10 Å", "log10_prefactor": 13.6}, {"step": "CHCHC* → CHC* + CH*", "times": "1/3", "rev-vdW-DF2": [0.7, 1.68, -3.4, -0.3, 1.8], "r²SCAN+rVV10": [0.64, 1.76, -4.2, -1.1, 1.2], "optB88-vdW": [0.69, 1.66, -3.2, -0.2, 1.9], "RPBE": [0.67, 1.62, -2.7, 0.2, 2.2], "bonds_at_the_saddle": "C–C 2.09 Å", "log10_prefactor": 14.4}, {"step": "CHC* → C2* + H*", "times": "1/3", "rev-vdW-DF2": [0.2, 1.01, 3.7, 5.4, 6.6], "r²SCAN+rVV10": [0.22, 1.11, 2.7, 4.5, 5.9], "optB88-vdW": [0.2, 1.0, 3.8, 5.5, 6.7], "RPBE": [0.35, 1.17, 2.1, 4.0, 5.4], "bonds_at_the_saddle": "C–H 1.87 Å", "log10_prefactor": 14.3}, {"step": "CH* → C* + H*", "times": "5/3", "rev-vdW-DF2": [0.78, 1.69, -3.8, -0.9, 1.2], "r²SCAN+rVV10": [0.95, 1.84, -5.4, -2.1, 0.1], "optB88-vdW": [0.75, 1.73, -4.2, -1.2, 0.9], "RPBE": [1.01, 1.78, -4.7, -1.6, 0.6], "bonds_at_the_saddle": "C–H 1.79 Å", "log10_prefactor": 14.0}, {"step": "Cl* + H* → HCl(g)", "times": "3", "note": "No minimum was found for HCl*, whose pieces stand for it.", "rev-vdW-DF2": [1.99, 1.99, -5.9, -2.2, 0.3], "r²SCAN+rVV10": [2.1, 2.1, -7.0, -3.1, -0.4], "optB88-vdW": [2.07, 2.07, -6.7, -2.9, -0.2], "RPBE": [1.53, 1.53, -0.9, 1.9, 3.8], "log10_prefactor": 15.3}, {"step": "2 C* → C2*", "times": "5/6", "rev-vdW-DF2": [-0.84, 0.83, 4.7, 6.2, 7.3], "r²SCAN+rVV10": [-1.08, 0.84, 4.5, 6.1, 7.2], "optB88-vdW": [-0.7, 0.85, 4.5, 6.1, 7.1], "RPBE": [-1.08, 0.67, 6.4, 7.6, 8.4], "bonds_at_the_saddle": "C–C 2.42 Å", "log10_prefactor": 13.5}]}, {"dose": "SiHCl3", "sum": "SiHCl3(g) → SiCl3* + 1/2 H2(g)", "steps": [{"step": "SiHCl3(g) → SiHCl3*", "rev-vdW-DF2": [-1.71, 0.0, 4.8, 4.8, 4.8], "r²SCAN+rVV10": [-1.72, 0.0, 4.8, 4.8, 4.8], "optB88-vdW": [-1.68, 0.0, 4.8, 4.8, 4.8], "RPBE": [-0.52, 0.0, 4.8, 4.8, 4.8]}, {"step": "SiHCl3* → SiCl3* + H*", "rev-vdW-DF2": [-0.38, 0.01, 12.6, 12.6, 12.6], "r²SCAN+rVV10": [-0.31, 0.02, 12.5, 12.5, 12.5], "optB88-vdW": [-0.41, 0.01, 12.6, 12.6, 12.6], "RPBE": [-0.37, 0.01, 12.6, 12.6, 12.6], "bonds_at_the_saddle": "Si–H 1.78 Å", "log10_prefactor": 12.7}, {"step": "2 H* → H2*", "times": "1/2", "rev-vdW-DF2": [0.09, 0.67, 6.5, 7.7, 8.6], "r²SCAN+rVV10": [0.1, 0.71, 6.1, 7.4, 8.3], "optB88-vdW": [0.05, 0.66, 6.6, 7.8, 8.6], "RPBE": [-0.03, 0.62, 7.1, 8.2, 9.0], "bonds_at_the_saddle": "H–H 1.29 Å", "log10_prefactor": 13.6}, {"step": "H2* → H2(g)", "times": "1/2", "rev-vdW-DF2": [0.38, 0.38, 11.0, 11.6, 11.9], "r²SCAN+rVV10": [0.44, 0.44, 10.4, 11.1, 11.5], "optB88-vdW": [0.37, 0.37, 11.2, 11.7, 12.1], "RPBE": [0.18, 0.18, 13.0, 13.1, 13.1], "log10_prefactor": 14.9}]}, {"dose": "H2", "sum": "SiCl3* + 2/3 CHCHCHC* + 11/2 H2(g) + 7/6 C2* → 5/2 C2H4(g) + 3 HCl(g) + Si*", "steps": [{"step": "SiCl3* → SiCl2* + Cl*", "rev-vdW-DF2": [-0.35, 0.08, 12.0, 12.1, 12.2], "r²SCAN+rVV10": [-0.3, 0.12, 11.6, 11.8, 12.0], "optB88-vdW": [-0.35, 0.07, 12.1, 12.2, 12.3], "RPBE": [-0.27, 0.07, 12.1, 12.3, 12.3], "bonds_at_the_saddle": "Si–Cl 2.87 Å", "log10_prefactor": 12.8}, {"step": "CHCHCHC* → CHCHC* + CH*", "times": "2/3", "values": "as above"}, {"step": "SiCl2* → SiCl* + Cl*", "rev-vdW-DF2": [-0.29, 0.1, 11.8, 12.0, 12.1], "r²SCAN+rVV10": [-0.3, 0.17, 11.0, 11.3, 11.5], "optB88-vdW": [-0.36, 0.06, 12.1, 12.3, 12.4], "RPBE": [-0.42, 0.11, 11.7, 11.9, 12.0], "bonds_at_the_saddle": "Si–Cl 2.88 Å", "log10_prefactor": 12.8}, {"step": "CHCHC* → CHC* + CH*", "times": "2/3", "values": "as above"}, {"step": "H2(g) → H2*", "times": "11/2", "rev-vdW-DF2": [-0.38, 0.0, 5.8, 5.7, 5.7], "r²SCAN+rVV10": [-0.44, 0.0, 5.8, 5.7, 5.7], "optB88-vdW": [-0.37, 0.0, 5.8, 5.7, 5.7], "RPBE": [-0.18, 0.0, 5.5, 5.4, 5.4]}, {"step": "SiCl* → Cl* + Si*", "rev-vdW-DF2": [-0.46, 0.15, 11.3, 11.6, 11.8], "r²SCAN+rVV10": [-0.58, 0.17, 11.1, 11.4, 11.6], "optB88-vdW": [-0.44, 0.18, 11.0, 11.3, 11.5], "RPBE": [-0.55, 0.18, 10.9, 11.3, 11.5], "bonds_at_the_saddle": "Si–Cl 2.59 Å", "log10_prefactor": 12.9}, {"step": "H2* → 2 H*", "times": "11/2", "rev-vdW-DF2": [-0.09, 0.58, 7.4, 8.3, 8.9], "r²SCAN+rVV10": [-0.1, 0.61, 7.2, 8.1, 8.7], "optB88-vdW": [-0.05, 0.62, 7.1, 8.0, 8.7], "RPBE": [0.03, 0.65, 6.7, 7.7, 8.4], "bonds_at_the_saddle": "H–H 1.29 Å", "log10_prefactor": 13.4}, {"step": "C2* + H* → CHC*", "times": "7/6", "rev-vdW-DF2": [-0.2, 0.82, 4.8, 6.3, 7.4], "r²SCAN+rVV10": [-0.22, 0.89, 4.1, 5.7, 6.9], "optB88-vdW": [-0.2, 0.8, 5.0, 6.5, 7.5], "RPBE": [-0.35, 0.82, 4.8, 6.3, 7.4], "bonds_at_the_saddle": "C–H 1.87 Å", "log10_prefactor": 13.5}, {"step": "CHC* + H* → CH2C*", "times": "11/6", "rev-vdW-DF2": [-0.57, 0.47, 8.1, 9.0, 9.6], "r²SCAN+rVV10": [-0.55, 0.57, 7.1, 8.2, 8.9], "optB88-vdW": [-0.65, 0.48, 8.1, 9.0, 9.6], "RPBE": [-0.74, 0.47, 8.2, 9.1, 9.7], "bonds_at_the_saddle": "C–H 1.67 Å", "log10_prefactor": 13.2}, {"step": "CH2C* + H* → CH2CH*", "times": "11/6", "rev-vdW-DF2": [-0.22, 0.62, 6.6, 7.7, 8.5], "r²SCAN+rVV10": [-0.26, 0.67, 6.1, 7.3, 8.2], "optB88-vdW": [-0.21, 0.65, 6.3, 7.5, 8.4], "RPBE": [-0.28, 0.61, 6.7, 7.8, 8.6], "bonds_at_the_saddle": "C–H 1.73 Å", "log10_prefactor": 13.2}, {"step": "2 CH* → C2H2*", "times": "2/3", "rev-vdW-DF2": [-0.03, 1.25, -0.3, 2.0, 3.6], "r²SCAN+rVV10": [0.04, 1.36, -1.5, 1.1, 2.8], "optB88-vdW": [0.06, 1.3, -0.9, 1.5, 3.2], "RPBE": [0.01, 1.3, -0.9, 1.6, 3.3], "bonds_at_the_saddle": "C–C 2.31 Å", "log10_prefactor": 13.0}, {"step": "C2H2* + H* → CH2CH*", "times": "2/3", "rev-vdW-DF2": [-0.24, 0.77, 5.4, 6.8, 7.8], "r²SCAN+rVV10": [-0.26, 0.8, 5.1, 6.5, 7.5], "optB88-vdW": [-0.31, 0.79, 5.2, 6.6, 7.6], "RPBE": [-0.44, 0.72, 6.0, 7.3, 8.2], "bonds_at_the_saddle": "C–H 1.66 Å", "log10_prefactor": 13.6}, {"step": "CH2CH* + H* → C2H4*", "times": "5/2", "rev-vdW-DF2": [0.14, 0.88, 4.1, 5.8, 6.9], "r²SCAN+rVV10": [0.18, 0.95, 3.4, 5.1, 6.4], "optB88-vdW": [0.04, 0.87, 4.2, 5.8, 7.0], "RPBE": [-0.18, 0.83, 4.6, 6.2, 7.3], "bonds_at_the_saddle": "C–H 1.66 Å", "log10_prefactor": 13.5}, {"step": "C2H4* → C2H4(g)", "times": "5/2", "rev-vdW-DF2": [0.83, 0.83, 7.2, 8.6, 9.5], "r²SCAN+rVV10": [0.89, 0.89, 6.6, 8.1, 9.1], "optB88-vdW": [0.85, 0.85, 7.0, 8.4, 9.3], "RPBE": [0.27, 0.27, 13.0, 13.1, 13.1], "log10_prefactor": 15.9}, {"step": "Cl* + H* → HCl(g)", "times": "3", "values": "as above"}]}]}, "competing_reactions": {"fastest_steps_of_each_reactant_and_ligand": {"HfCpCl3*": [{"step": "HfCpCl3* → HfCpCl2* + Cl*", "values": "as above"}, {"step": "HfCpCl3* → HfCl3* + (Cp)*", "note": "Its top is the highest of several saddles.", "rev-vdW-DF2": [-0.05, 0.75, 6.0, 7.3, 8.2], "r²SCAN+rVV10": [-0.01, 0.83, 5.1, 6.6, 7.6], "optB88-vdW": [-0.06, 0.71, 6.4, 7.6, 8.5], "RPBE": [-0.31, 0.82, 5.2, 6.6, 7.6], "bonds_at_the_saddle": "Hf–C 3.24 Å", "log10_prefactor": 13.8}, {"step": "HfCpCl3* → Hf(cyclo[CCHCHCHCH])Cl3* + H*", "values": "as above"}, {"step": "HfCpCl3* → HfCpCl3(g)", "rev-vdW-DF2": [2.38, 2.38, -5.5, -1.2, 1.7], "r²SCAN+rVV10": [2.48, 2.48, -6.5, -2.1, 0.9], "optB88-vdW": [2.4, 2.4, -5.7, -1.4, 1.5], "RPBE": [0.47, 0.47, 13.0, 13.1, 13.1], "log10_prefactor": 19.7}], "SiHCl3*": [{"step": "SiHCl3* → SiCl3* + H*", "values": "as above"}, {"step": "SiHCl3* → SiHCl2* + Cl*", "rev-vdW-DF2": [-0.91, 0.09, 11.4, 11.5, 11.7], "r²SCAN+rVV10": [-0.88, 0.16, 10.6, 10.9, 11.1], "optB88-vdW": [-1.02, 0.05, 11.8, 11.9, 12.0], "RPBE": [-0.94, 0.07, 11.5, 11.7, 11.8], "bonds_at_the_saddle": "Si–Cl 2.90 Å", "log10_prefactor": 12.3}, {"step": "SiHCl3* → SiHCl3(g)", "rev-vdW-DF2": [1.71, 1.71, -1.2, 1.9, 4.0], "r²SCAN+rVV10": [1.72, 1.72, -1.2, 1.8, 4.0], "optB88-vdW": [1.68, 1.68, -0.9, 2.1, 4.2], "RPBE": [0.52, 0.52, 11.5, 12.4, 12.9], "log10_prefactor": 16.9}], "H2*": [{"step": "H2* → H2(g)", "values": "as above"}, {"step": "H2* → 2 H*", "values": "as above"}, {"step": "H2* + Cl* → Cl* + 2 H*", "note": "No minimum was found for HCl*, whose pieces stand for it.", "rev-vdW-DF2": [-0.09, 1.49, -2.6, 0.1, 1.9], "r²SCAN+rVV10": [-0.1, 1.54, -3.1, -0.3, 1.6], "optB88-vdW": [-0.05, 1.58, -3.6, -0.7, 1.3], "RPBE": [0.03, 1.55, -3.2, -0.5, 1.5], "bonds_at_the_saddle": "H–H 1.56 Å, H–Cl 1.34 Å", "log10_prefactor": 13.2}], "(Cp)*": [{"step": "(Cp)* → cyclo[CCHCHCHCH]* + H*", "rev-vdW-DF2": [0.02, 1.38, -0.3, 1.9, 3.5], "r²SCAN+rVV10": [-0.01, 1.49, -1.5, 0.9, 2.7], "optB88-vdW": [0.13, 1.5, -1.7, 0.8, 2.6], "RPBE": [0.35, 1.67, -3.5, -0.7, 1.3], "bonds_at_the_saddle": "C–H 1.59 Å", "log10_prefactor": 14.0}]}, "the_precursor_alone": {"about": "One dose and purge of the precursor on the clean face at 400 °C, in rev-vdW-DF2's simulation.", "gases_given_off_less_taken_up_per_nm2": {"HfCpCl3(g)": -3.5, "HfCl4(g)": 2.7, "H2(g)": 2.3, "C2H2(g)": 0.12}, "left_on_each_nm2": {"CHCHCHC*": 1.5, "Hf(cyclo[CCHCHCHCH])*": 0.89, "cyclo[CCHCHCHCH]*": 0.82, "CHCHC*": 0.75, "C2*": 0.28, "Si*": 0.06}, "one_of_its_routes": "HfCpCl3(g) → 3/4 HfCl4(g) + 1/4 Hf(cyclo[CCHCHCHCH])* + 3/4 cyclo[CCHCHCHCH]* + 1/2 H2(g)", "steps": [{"step": "HfCpCl3(g) → HfCpCl3*", "values": "as above"}, {"step": "HfCpCl3* → HfCpCl2* + Cl*", "times": "1/4", "values": "as above"}, {"step": "HfCpCl3* → Hf(cyclo[CCHCHCHCH])Cl3* + H*", "times": "3/4", "values": "as above"}, {"step": "Hf(cyclo[CCHCHCHCH])Cl3* → HfCl3* + cyclo[CCHCHCHCH]*", "times": "3/4", "values": "as above"}, {"step": "HfCpCl2* → HfCpCl* + Cl*", "times": "1/4", "values": "as above"}, {"step": "HfCpCl* → Hf(Cp)* + Cl*", "times": "1/4", "values": "as above"}, {"step": "Hf(Cp)* → Hf(cyclo[CCHCHCHCH])* + H*", "times": "1/4", "rev-vdW-DF2": [0.33, 0.95, 3.8, 5.4, 6.4], "r²SCAN+rVV10": [0.35, 1.0, 3.3, 4.9, 6.1], "optB88-vdW": [0.44, 1.0, 3.3, 4.9, 6.0], "RPBE": [0.77, 1.07, 2.6, 4.3, 5.5], "bonds_at_the_saddle": "C–H 1.63 Å", "log10_prefactor": 13.7}, {"step": "HfCl3* + Cl* → HfCl4*", "times": "3/4", "rev-vdW-DF2": [-0.08, 0.32, 8.3, 8.9, 9.3], "r²SCAN+rVV10": [-0.07, 0.35, 7.9, 8.5, 9.0], "optB88-vdW": [-0.05, 0.33, 8.2, 8.8, 9.2], "RPBE": [0.21, 0.66, 4.7, 5.9, 6.7], "bonds_at_the_saddle": "Hf–Cl 3.12 Å", "log10_prefactor": 11.6}, {"step": "HfCl4* → HfCl4(g)", "times": "3/4", "rev-vdW-DF2": [2.69, 2.69, -10.3, -5.5, -2.2], "r²SCAN+rVV10": [2.87, 2.87, -12.2, -7.1, -3.5], "optB88-vdW": [2.71, 2.71, -10.5, -5.6, -2.3], "RPBE": [1.09, 1.09, 6.8, 8.6, 9.8], "log10_prefactor": 18.2}, {"step": "2 H* → H2*", "times": "1/2", "values": "as above"}, {"step": "H2* → H2(g)", "times": "1/2", "values": "as above"}]}, "by_thermodynamics": {"about": "Each reactant's most favourable overall reaction by itself or with the film, whatever its rate, among the calculated solids and this network's gases, by rev-vdW-DF2's free energy at 300 °C.", "HfCpCl3": {"reaction": "19/2 HfSi(s) + HfCpCl3(g) → 19/4 HfSi2(s) + 5 HfC(s) + 3/4 HfCl4(g) + 5/2 H2(g)", "electronic energy, and free energy at 200, 300 and 400 °C with each gas at 1 bar, in eV": {"rev-vdW-DF2": [-2.55, -4.45, -4.69, -4.94], "r²SCAN+rVV10": [-2.23, -4.13, -4.37, -4.62], "optB88-vdW": [-2.9, -4.8, -5.04, -5.3], "RPBE": [-0.6, -2.5, -2.74, -3.0]}, "agreement": "The functionals agree on the sign at 300 °C, where they differ by up to 2.30 eV, or 55% of its mean size."}, "SiHCl3": {"reaction": "5/2 HfSi(s) + SiHCl3(g) → 7/4 HfSi2(s) + 3/4 HfCl4(g) + 1/2 H2(g)", "electronic energy, and free energy at 200, 300 and 400 °C with each gas at 1 bar, in eV": {"rev-vdW-DF2": [-0.91, -1.11, -1.15, -1.18], "r²SCAN+rVV10": [-0.71, -0.92, -0.95, -0.99], "optB88-vdW": [-0.93, -1.14, -1.17, -1.21], "RPBE": [-0.88, -1.08, -1.11, -1.15]}, "agreement": "The functionals agree on the sign at 300 °C, where they differ by up to 0.22 eV, or 20% of its mean size."}, "H2": "none"}, "decomposition_in_the_gas": {"method": "Single points in Gaussian bases in our DFT code, on PBE0-D3(BJ) structures, for the single steps that a search with the learned potential OrbMol-v2 found likeliest. Saddles have transition-state theory's rates, and bonds that break without one a ceiling, from rejoining at every collision. The rates are for 10 Pa of the vapour in 100 Pa of N2, and are forward ones alone, so less is lost where the products rejoin. Surfaces, chains and routes of several steps aren't counted, and can be far faster. Against 5 measured rates of silanes' and aluminium alkyls' eliminations at high pressure, the rates were off by a mean factor of 18.1 in ωB97M-V, 19.8 in PBE0-D3(BJ) and 86.0 in r²SCAN-D4. As free-energy barriers, in ωB97M-V, 8 differences between them of over 0.2 eV (0.68 on average) were 29% off, and 100% had the right sign. So ωB97M-V missed our pass mark (tenfold, with differences under 50% off and 85% right in sign). No transition metal's rate was checked, nor the slowing at low pressure. These rates aren't in the simulation.", "HfCpCl3": {"fastest_at_400_°C": "HfCpCl3 → HfCl3 + Cp", "log10 of a ceiling on the calculated channels' forward rate per second at 200, 300 and 400 °C": {"ωB97M-V": [-28.7, -20.4, -14.6], "PBE0-D3(BJ)": [-27.5, -19.4, -13.7], "r²SCAN-D4": [-26.0, -18.2, -12.7], "ωB97M(2)": [-30.4, -21.8, -15.7], "CCSD(T)": [-29.0, -20.6, -14.7]}}, "SiHCl3": {"fastest_at_400_°C": "SiHCl3 → SiCl2 + HCl", "log10 of the calculated channels' forward rate per second at 200, 300 and 400 °C": {"ωB97M-V": [-18.0, -12.5, -8.6], "PBE0-D3(BJ)": [-16.2, -11.0, -7.4], "r²SCAN-D4": [-15.6, -10.5, -7.0], "ωB97M(2)": [-18.8, -13.1, -9.2], "CCSD(T)": [-18.4, -12.8, -8.9]}}, "H2": {"fastest_at_400_°C": "H2 → 2 H", "log10 of a ceiling on the calculated channels' forward rate per second at 200, 300 and 400 °C": {"ωB97M-V": [-39.8, -31.6, -25.8], "PBE0-D3(BJ)": [-38.0, -30.1, -24.5], "r²SCAN-D4": [-39.4, -31.3, -25.6], "ωB97M(2)": [-39.8, -31.6, -25.8], "CCSD(T)": [-40.2, -31.9, -26.1]}}}}, "simulated_growth": {"about": "Simulated every 25 °C. Growth is the metal's atoms a nm² in the last cycle, and counts from 0.15. It's unlimited, as in chemical vapour deposition, if it's over 30 or if a dose of the precursor by itself still deposits over a quarter as much after 200 to 1,900 s of it, on the shared steps, which lack any traps or routes that this cycle's add. That deposit may then still be changing, by tenfold or more. What one reactant deposits otherwise is named at about that share, and etching is a net loss of the metal. Such rates assume an endless supply of gas. Self-limited growth needn't be saturated, since the cycle may clear the residues that stop a reactant by itself. A window is where growth is self-limited, the metal's share of the deposit is within 9 at.% of the film's, the precursor doesn't go on depositing with its residues, and no foreign solid is named. One is named only if it's favoured at the end of every dose (in unlimited growth, of the precursor's), among the elements and the incomplete set of compounds, nearly all binary, that were calculated. The face also has to hold over one atom a nm² of each of its foreign elements, even if only in whole ligands, so a solid may be favoured within a window too. Of several, the one that gains most for each of its atoms is named, though another may be more stable. Where the cycles swing, and no solid passes that test in all of them, one that passes it in over half of them is named. All four functionals put every checked deposition from a halide, a carbonyl or RuO4 too far uphill, by about half of its enthalpy's mean size, so a lack of growth, or etching, may be false even where they agree.", "doubt": "The precursor's carbon has no sink in the model's main runs, so any that stays shuts the face, and limits the growth by assumption. A lack of deposition by the precursor alone, or a window's upper end, is therefore no sign that it's stable. In the other limit, if its carbon can also become graphite with no barrier, which may be too easy, the precursor alone first goes on depositing at 575 °C in rev-vdW-DF2. Only bare C atoms and chains become graphite, so any other fragments can jam the face, and delay that by over 100 K. In rev-vdW-DF2 at 200 to 225 °C a dose converts or removes nearly all of the main solid in the one layer within reach, so with a deeper reach it might go on.", "rev-vdW-DF2": {"outcomes": {"50 °C": "no growth of HfSi, with solid HfCl3 favoured", "75 to 100 °C": "no growth of HfSi, with solid HfC favoured", "125 to 175 °C": "no growth of HfSi, with solid C favoured", "200 to 225 °C": "no growth of HfSi, with solid HfC favoured; a dose converts or removes nearly all of the main solid within reach, so the amounts may depend on that assumed depth", "250 to 400 °C": "no growth of HfSi, with solid HfC favoured", "425 to 525 °C": "no growth of HfSi", "550 °C": "no growth of HfSi; a dose converts or removes nearly all of the main solid within reach, so the amounts may depend on that assumed depth", "575 to 625 °C": "etching; a dose converts or removes nearly all of the main solid within reach, so the amounts may depend on that assumed depth", "650 °C": "etching"}, "°C": [100, 150, 200, 250, 300, 350, 400], "Hf in a cycle": [0, 0, 0, 0, 0, 0, 0], "Si in a cycle": [0.0064, 0, 0, 0, 0, 0, 0], "Hf from the precursor alone, with no sink for its carbon": [0, 0, 0, 0, 0, 0, 0], "Hf from the precursor alone, if its residues can form solids, and its carbon graphite, with no barrier": [0, 0, 0, 0, 0, 0, 0], "C left in broken ligands by its first dose": [4.7, 5.9, 7.2, 7.6, 9.2, 14, 18], "at_400_°C_where_the_cycles_give_no_growth": {"left_on_each_nm2": {"Si*": 3.1, "C2*": 1.0, "Cl*": 0.48}, "most_limiting_step": "Hf(Cp)* → Hf* + (Cp)*, in the dose and purge of HfCpCl3. Its barrier on the bare face is 2.06 eV. Made ten times faster both ways, it raises the growth a few cycles later from 1.3e-05 to 0.00011, the most of 33 tried that pile up no residue. Over the last 20 of 200 more cycles the mean growth is 0.00011 with that haste, and 1.3e-05 without. It makes a bare adatom, which real growth may not need."}}, "r²SCAN+rVV10": {"outcomes": {"50 to 75 °C": "no growth of HfSi, with solid HfCl3 favoured", "100 to 125 °C": "no growth of HfSi, with solid HfC favoured", "150 to 200 °C": "no growth of HfSi, with solid C favoured", "225 °C": "no growth of HfSi, with solid SiC favoured", "250 °C": "no growth of HfSi, with solid SiC favoured; a dose converts or removes nearly all of the main solid within reach, so the amounts may depend on that assumed depth", "275 to 300 °C": "no growth of HfSi, with solid HfC favoured; a dose converts or removes nearly all of the main solid within reach, so the amounts may depend on that assumed depth", "325 °C": "no growth of HfSi, with solid HfC favoured", "350 °C": "no growth of HfSi, with solid HfC favoured; a dose converts or removes nearly all of the main solid within reach, so the amounts may depend on that assumed depth", "375 °C": "no growth of HfSi; a dose converts or removes nearly all of the main solid within reach, so the amounts may depend on that assumed depth", "400 to 650 °C": "no growth of HfSi"}, "°C": [100, 150, 200, 250, 300, 350, 400], "Hf in a cycle": [0, 0, 0, 0, 0, 0, 0], "Si in a cycle": [0, 0, 0.083, 0, 0, 0, 0], "Hf from the precursor alone, with no sink for its carbon": [0, 0, 0, 0, 0, 0, 0], "Hf from the precursor alone, if its residues can form solids, and its carbon graphite, with no barrier": [0, 0, 0, 0, 0, 0, 0], "still_changing_in_the_last_cycle": "200 °C", "C left in broken ligands by its first dose": [4.6, 4.8, 6.2, 7.2, 7.4, 8.2, 12], "at_400_°C_where_the_cycles_give_no_growth": {"left_on_each_nm2": {"Si*": 7.2, "Cl*": 1.1}, "most_limiting_step": "Hf(Cp)* → Hf* + (Cp)*, in the dose and purge of HfCpCl3. Its barrier on the bare face is 2.36 eV. Made ten times faster both ways, it raises the growth a few cycles later from 2e-07 to 1.4e-06, the most of 43 tried that pile up no residue. Over the last 20 of 200 more cycles the mean growth is 1.4e-06 with that haste, and 1.8e-07 without. It makes a bare adatom, which real growth may not need."}}, "optB88-vdW": {"outcomes": {"50 °C": "no growth of HfSi, with solid HfCl3 favoured", "75 to 400 °C": "no growth of HfSi, with solid HfC favoured", "425 to 550 °C": "no growth of HfSi", "575 to 650 °C": "etching"}, "°C": [100, 150, 200, 250, 300, 350, 400], "Hf in a cycle": [0, 0, 0, 0, 0, 0, 0], "Si in a cycle": [0, 0, 0, 0, 0, 0, 0], "Hf from the precursor alone, with no sink for its carbon": [0, 0, 0, 0, 0, 0, 0], "Hf from the precursor alone, if its residues can form solids, and its carbon graphite, with no barrier": [0, 0, 0, 0, 0, 0, 0], "where_the_film_loses_almost_only_Si,_which_can't_last": "50 °C", "C left in broken ligands by its first dose": [4.6, 5.3, 7.1, 7.3, 7.7, 9.8, 16], "at_400_°C_where_the_cycles_give_no_growth": {"left_on_each_nm2": {"Si*": 3.0, "C2*": 1.4, "Cl*": 0.95, "C*": 0.068}}}, "RPBE": {"outcomes": {"50 to 275 °C": "no growth of HfSi", "300 to 400 °C": "no growth of HfSi; a dose converts or removes nearly all of the main solid within reach, so the amounts may depend on that assumed depth", "425 to 600 °C": "no growth of HfSi", "625 to 650 °C": "etching"}, "°C": [100, 150, 200, 250, 300, 350, 400], "Hf in a cycle": [0, 0, 0, 0, 0, 0, 0], "Si in a cycle": [0, 0, 0, 0, 0, 0, 0], "Hf from the precursor alone, with no sink for its carbon": [0, 0, 0, 0, 0, 0, 0], "Hf from the precursor alone, if its residues can form solids, and its carbon graphite, with no barrier": [0, 0, 0, 0, 0, 0, 0], "C left in broken ligands by its first dose": [0, 0, 0, 0, 0.0069, 0.025, 0.041], "at_400_°C_where_the_cycles_give_no_growth": {"left_on_each_nm2": {}, "most_limiting_step": "HfCpCl3* → HfCpCl2* + Cl*, in the dose and purge of HfCpCl3. Its barrier on the bare face is 0.53 eV. Made ten times faster both ways, it raises the growth a few cycles later from -2.2e-06 to 0.00015, the most of 55 tried that pile up no residue. Over the last 20 of 200 more cycles the mean growth is 0.00015 with that haste, and -2.2e-06 without."}}, "rev-vdW-DF2, if every adsorbate crowds every other": {"50 to 75 °C": "no growth of HfSi, with solid HfCl3 favoured", "100 °C": "no growth of HfSi, with solid HfC favoured", "125 to 375 °C": "no growth of HfSi, with solid C favoured", "400 to 425 °C": "no growth of HfSi, with solid HfC favoured", "450 to 575 °C": "no growth of HfSi", "600 °C": "no growth of HfSi; a dose converts or removes nearly all of the main solid within reach, so the amounts may depend on that assumed depth", "625 °C": "no growth of HfSi", "650 °C": "self-limited growth"}, "rev-vdW-DF2, if a metal atom can join or leave the film with one halogen, as at a kink": {"50 °C": "no growth of HfSi, with solid HfCl3 favoured", "75 to 100 °C": "no growth of HfSi, with solid HfC favoured", "125 to 175 °C": "no growth of HfSi, with solid C favoured", "200 to 225 °C": "no growth of HfSi, with solid HfC favoured; a dose converts or removes nearly all of the main solid within reach, so the amounts may depend on that assumed depth", "250 to 375 °C": "no growth of HfSi, with solid HfC favoured", "400 °C": "etching, with solid HfC favoured", "425 to 450 °C": "etching", "475 to 650 °C": "etching; a dose converts or removes nearly all of the main solid within reach, so the amounts may depend on that assumed depth"}}, "one_simulated_cycle": {"about": "Cycle 14 of rev-vdW-DF2's simulation at 400 °C, on each nm². Only the largest amounts are given.", "doses": [{"dose": "HfCpCl3", "gases_given_off_less_taken_up": {"HfCpCl3(g)": -3.1, "HfCl4(g)": 2.4, "H2(g)": 1.4, "C2H2(g)": 0.11}, "left_after_its_purge": {"Si*": 3.1, "CHCHCHC*": 1.6, "CHCHC*": 0.94, "cyclo[CCHCHCHCH]*": 0.74, "Hf(cyclo[CCHCHCHCH])*": 0.65, "C2*": 0.43}, "change_in_solids": {}}, {"dose": "SiHCl3", "gases_given_off_less_taken_up": {"SiHCl3(g)": -37000, "SiCl2(g)": 37000, "HCl(g)": 37000, "H2(g)": 11, "SiCl4(g)": 6.1, "SiH2Cl2(g)": 1.5, "HfCpCl3(g)": 0.65}, "left_after_its_purge": {"SiCl3*": 3.0, "Cl*": 1.6, "CHCHCHC*": 1.5, "CHCHC*": 0.77, "C2*": 0.67, "cyclo[CCHCHCHCH]*": 0.64}, "change_in_solids": {"HfSi(s)": -0.052, "HfSi2(s)": -0.043}}, {"dose": "H2", "gases_given_off_less_taken_up": {"H2(g)": -14, "HCl(g)": 10, "C2H4(g)": 3.3, "CH4(g)": 2.9, "C2H2(g)": 0.46, "CpH(g)": 0.09}, "left_after_its_purge": {"Si*": 3.1, "C2*": 1.0, "Cl*": 0.48}, "change_in_solids": {"HfSi(s)": 0.052, "HfSi2(s)": 0.043}}]}, "simulated_window_up_to_400_°C": {"rev-vdW-DF2": "none", "r²SCAN+rVV10": "none", "optB88-vdW": "none", "RPBE": "none", "agreement": "No functional has one.", "rev-vdW-DF2, if every adsorbate crowds every other": "none", "rev-vdW-DF2, if the steps whose tops weren't found have no barrier": "none", "rev-vdW-DF2, if a metal atom can join or leave the film with one halogen, as at a kink": "none"}}